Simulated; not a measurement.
{"formula": "Fe3Al2Si3O12", "space_group": "Ia-3d", "property": "the elastic constants, and the bulk, shear and Young's moduli", "method": {"name": "small strains, starting from the crystal as relaxed in revPBE+D3", "program": "our DFT code", "run_in": "revPBE+D3", "as_run": ["Our DFT code strained the relaxed crystal, in revPBE+D3."], "in_general": "The cell is strained slightly along each independent direction, its atoms are relaxed, and the elastic constants are read from the stresses, in the ground state's own method and magnetic order. The moduli are Hill's means for a dense polycrystal at 0 K. They say how a perfect crystal gives at first, and nothing of when it yields or breaks. Our DFT code, VASP or ABINIT gives the forces and stresses, and our own scripts fit the constants to them. Outside our DFT code they also relax the atoms, and they correct VASP's stress for its cutoff."}, "notes": ["Our DFT code strained the relaxed crystal, in revPBE+D3."], "caution": "Some of these results are doubtful; see the notes after them.", "values": {"bulk_modulus_in_GPa": null, "shear_modulus_in_GPa": null, "Young's_modulus_in_GPa": null}, "structure": {"cell": {"a": 11.536}, "sites": [["Fe", "24c", 0.125, 0, 0.25], ["Al", "16a", 0, 0, 0], ["Si", "24d", 0.375, 0, 0.25], ["O", "96h", 0.034, 0.0504, 0.6525]], "relaxed_in": "revPBE+D3", "starting_structure": "a measured one from the Crystallography Open Database"}, "notes_on_the_results": {"notes": ["Stiffness: no reliable result. A strained cell lies 0.2 meV per atom lower than it would if its stress were linear in the strain, so the stresses give no reliable elastic constants. That can happen where a strain lets an open shell's orbitals or spins settle into another state, or where the crystal is near an instability.", "A linear fit to the stresses all the same gives, in GPa, C₁₁ = 284, C₁₂ = 107, C₄₄ = 81.1 (atoms relaxed under strains of about 1%, averaged over magnetic domains). Hill's mean of those gives a bulk modulus of 166 GPa and a shear modulus of 84.1 GPa. These numbers may be far off, and don't count as results."], "on_the_method": {"caveats": ["D3's coefficients change steeply with this crystal's size, which may have given it a false cell, energy, modulus or magnetic order.", "Its ground state is ferrimagnetic by opposed spins, unequal in size or number, on sites that are all alike in the starting structure."]}}, "run_times": {"this_calculation": ["Our DFT code, revPBE+D3 relaxation in a fixed cell for the elastic constants, 7 runs (80 atoms, 5×5×5 k-mesh, spin-polarised): from 21 min (2 steps) to 1.9 h (12 steps) on 16 vCPUs, summing to 9.2 h.", "Our DFT code, revPBE+D3 single point for the elastic constants (80 atoms, 5×5×5 k-mesh, spin-polarised): 7.0 min on 16 vCPUs (AMD EPYC).", "Together these used 149 vCPU-hours."]}}